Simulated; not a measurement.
{"formula": "MnPd2Zn", "space_group": "I4/mmm", "property": "orbital make-up of the electronic states", "method": {"name": "r²SCAN, with Löwdin's projections of the states", "program": "our DFT code", "known_error": "In our tests on 61 crystals, our DFT code and VASP agreed within 0.05 eV on a centre and 1 point on a share nine times in ten, but another choice of orbitals often changes a share by 10 to 60% of itself, and typically moves a centre by 0.1 eV, or by 0.3 for an early metal's d and 0.7 for a metal's p."}, "notes": ["Our DFT code projects the states on free atoms' orbitals, made orthogonal by Löwdin's method, and our own script averages over energy, so counts and shares are approximate.", "A shell's centre is the mean energy of the middle 80% of its filled states, over all its element's atoms, and its marks are the means around their 10% and 90% points. Its count includes its share of the bonds, so a formally empty shell has one too.", "In our tests against measurement (in arXiv:1505.05245 and arXiv:2007.11150), r²SCAN put the d states of Zn and Cd 1.6 to 3.2 eV too high.", "Energies are from the Fermi level, and states are counted down to −12 eV, or −17 for Zn 3d. A shell may have gaps between its marks, so its centre is a mean and needn't be a level. Weight in a distant band can pull a mark far out, and the centre too.", "Densities of states are of both spins, and are converged to about 5%, except beside narrow peaks and in dips. Those at the Fermi level are averaged over about 0.1 eV, so beside a steep edge they take in its tail.", "The remaining notes are on the crystal's structure and ground state.", "r²SCAN can give a metal moments that are too large, or that the real one lacks, and can choose the wrong order."], "caution": "Some of these results are doubtful; see the notes after them.", "structure": {"cell": {"a": 4.063, "c": 6.955}, "sites": [["Mn", "2a", 0, 0, 0], ["Pd", "4d", 0, 0.5, 0.25], ["Zn", "2b", 0, 0, 0.5]], "relaxed_in": "r²SCAN", "starting_structure": "a calculated one from the Materials Project"}, "values": {"filled_shells": {"Mn 3d": {"electrons_per_atom": 5.5, "centre_eV": -3.55, "lower_mark_eV": -5.2, "upper_mark_eV": -1.8}, "Pd 4d": {"electrons_per_atom": 9.5, "centre_eV": -3.58, "lower_mark_eV": -5.4, "upper_mark_eV": -2.0}, "Zn 3d": {"electrons_per_atom": 10.0, "centre_eV": -7.58, "lower_mark_eV": -7.7, "upper_mark_eV": -6.9}}, "states_at_the_fermi_level_per_eV_per_atom": 0.15, "mean_states_per_eV_per_atom_in_ranges_from_the_fermi_level": {"−1.5 to 0 eV": 0.27, "−0.3 to 0 eV": 0.13, "0 to 0.3 eV": 0.24, "0 to 1.5 eV": 0.57}, "shares_at_the_fermi_level_percent": {"Pd 4d": 18, "Mn 3d": 16, "the rest": 66}, "states_at_the_fermi_level_per_eV_per_atom_of_its_element": {"Mn 3d": 0.097, "Pd 4d": 0.054, "Zn 3d": 0.003}}, "ground_state": {"method": "r²SCAN", "program": "our DFT code", "energy_above_hull_meV_per_atom": 4, "magnetic_order": "antiferromagnetic"}, "notes_on_the_results": {"notes": ["Within 1.5 eV of the Fermi level the density of states, per eV and atom and averaged over about 0.1 eV, is highest (0.85) at +1.25 eV. Within 1.5 eV of the Fermi level it is lowest (0.13) at −0.25 eV.", "The rest of the states lies in shells that aren't named, such as most elements' outer s, or in no orbital, as between the atoms. At the Fermi level it is so large that the named shells are a poor description. Most metals' empty p shells aren't projected on, so their neighbours' counts and shares take in part of that weight.", "The remaining notes are on the crystal's structure and ground state.", "The crystal's relaxation began in space group Fm-3m with 4 atoms in the primitive cell, and didn't keep that symmetry.", "Against the structure on which the magnetic orders were first compared, the lowest one's relaxation strains the crystal by up to 12.5%."]}, "run_times": {"this_property": ["Our DFT code, r²SCAN single point with density of states (8 atoms, 405 k-points, 2,560-point k-mesh for the density of states, spin-polarised): 26 s on 16 vCPUs (Intel Xeon)."]}}